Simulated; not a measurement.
{"formula": "Bi6MnSe10", "space_group": "R-3m", "property": "phonon spectrum", "method": {"name": "harmonic phonons by finite displacements in r²SCAN+rVV10", "program": "The DFT code for the forces and phonopy 4.13 for the interpolation, with our own scripts for the force constants and sums", "known_error": "In our tests of r²SCAN on magnetic insulators, mostly with a U, the highest optical frequency at Γ, without any longitudinal shift, was typically 1% from the measured one and at worst 35% (17 crystals), and the entropy, which lacks the spins' part, up to 22% too low (4)."}, "notes": ["The force constants are from frozen waves at 4 distinct wavevectors, on a superlattice that is at least 8 Å across.", "The sums over the modes are given whether or not the crystal survives to each temperature, and leave out anharmonicity, thermal expansion and the spins' part.", "An instability between the calculated wavevectors could be missed, as could a weak one to a uniform strain.", "The Debye temperature is that of a Debye spectrum with the same mean frequency, and can lie far from the usual one, which rests on the sound waves.", "The dispersion's lines are in the reciprocal axes of the conventional cell, and run from Γ up to the wave that doubles the primitive cell. A point with * is interpolated, which is least sure for the lowest branches, and can make a real mode imaginary. On a superlattice under 10 Å across, a low mode with * can be off by half or more, as one was in our test of HfVGe. Without the LO–TO splitting, its longitudinal modes may be too low at ζ = 0, and any interpolated point is less sure.", "Wavevectors q are in the reciprocal axes of the conventional cell.", "The vibrations are calculated without spin–orbit coupling, which can shift them with such heavy atoms.", "The remaining notes are on the crystal's structure and ground state.", "The ground state leaves out spin–orbit coupling, which may narrow or close its gap.", "Without spin–orbit coupling, the gap in r²SCAN+rVV10 of a compound of Pb, Bi or Po can be far wider than the real one, as it is in PbTe and Bi₂Te₃.", "r²SCAN+rVV10 can choose the wrong magnetic order, or give one to a crystal that really has none."], "caution": "Some of these results are doubtful; see the notes after them.", "structure": {"cell": {"a": 4.109, "c": 97.428}, "sites": [["Bi", "6c", 0, 0, 0.2372], ["Bi", "6c", 0, 0, 0.2983], ["Bi", "6c", 0, 0, 0.4694], ["Mn", "3a", 0, 0, 0], ["Se", "6c", 0, 0, 0.051], ["Se", "6c", 0, 0, 0.1161], ["Se", "6c", 0, 0, 0.1811], ["Se", "6c", 0, 0, 0.3478], ["Se", "6c", 0, 0, 0.4133]], "relaxed_in": "r²SCAN+rVV10", "starting_structure": "a guess, made by putting other elements into another crystal's structure, and relaxing or resizing it with learned potentials"}, "values": {"has_imaginary_modes": false, "highest_frequency_cm-1": 188, "optical_frequencies_at_gamma_cm-1": [13, 13, 14, 14, 20, 22, 29, 29, 40, 40, 40, 40, 52, 62, 62, 70, 73, 83, 83, 84, 84, 90, 90, 110, 110, 114, 133, 133, 135, 135, 137, 137, 139, 139, 140, 140, 146, 146, 154, 161, 162, 170, 184, 185, 186, 186, 186, 187], "frequencies_at_zone_boundary_cm-1": {"q = (0, 0, 3/2)": [8, 8, 8, 8, 11, 12, 16, 16, 25, 29, 29, 40, 40, 40, 40, 52, 62, 62, 70, 73, 82, 82, 87, 87, 88, 88, 110, 110, 116, 133, 133, 136, 136, 137, 137, 139, 139, 140, 140, 146, 146, 161, 161, 162, 183, 184, 185, 186, 186, 186, 187], "q = (1/2, 0, 1/2)": [38, 39, 46, 47, 48, 49, 51, 52, 54, 55, 56, 57, 73, 73, 74, 80, 82, 86, 89, 89, 90, 93, 95, 100, 101, 102, 110, 111, 122, 125, 127, 128, 130, 133, 135, 137, 138, 139, 140, 143, 145, 148, 150, 154, 155, 160, 161, 165, 168, 169, 175], "q = (0, 1/2, 1)": [38, 39, 46, 47, 48, 49, 51, 52, 54, 55, 56, 57, 73, 73, 74, 80, 82, 86, 89, 89, 90, 93, 95, 100, 101, 102, 110, 111, 121, 126, 127, 128, 130, 132, 136, 137, 138, 138, 141, 143, 145, 148, 150, 154, 155, 160, 162, 165, 168, 169, 175]}, "dispersion_cm-1": {"(ζ, 0, 0)": {"ζ = 0": [0, 0, 0, 13, 13, 14, 14, 20, 22, 29, 29, 40, 40, 40, 40, 52, 62, 62, 70, 73, 83, 83, 84, 84, 90, 90, 110, 110, 114, 133, 133, 135, 135, 137, 137, 139, 139, 140, 140, 146, 146, 153, 161, 162, 170, 184, 185, 186, 186, 186, 187], "ζ = 3/4*": [32, 32, 36, 42, 42, 43, 44, 45, 46, 46, 47, 48, 62, 65, 66, 71, 72, 82, 83, 93, 98, 104, 106, 107, 112, 113, 120, 120, 122, 123, 127, 129, 129, 131, 132, 133, 134, 139, 140, 142, 143, 144, 147, 151, 158, 169, 169, 170, 172, 172, 172], "ζ = 3/2": [38, 39, 46, 47, 48, 49, 51, 52, 54, 55, 56, 57, 73, 73, 74, 80, 82, 86, 89, 89, 90, 93, 95, 100, 101, 102, 110, 111, 122, 125, 127, 128, 130, 133, 135, 137, 138, 139, 140, 143, 145, 148, 150, 154, 155, 160, 161, 165, 168, 169, 175]}, "(ζ, ζ, 0)": {"ζ = 0": [0, 0, 0, 13, 13, 14, 14, 20, 22, 29, 29, 40, 40, 40, 40, 52, 62, 62, 70, 73, 83, 83, 84, 84, 90, 90, 110, 110, 114, 133, 133, 135, 135, 137, 137, 139, 139, 140, 140, 146, 146, 153, 161, 162, 170, 184, 185, 186, 186, 186, 187], "ζ = 1/3*": [43, 44, 44, 45, 47, 47, 57, 61, 64, 64, 64, 64, 83, 83, 85, 85, 92, 97, 97, 102, 103, 115, 116, 119, 119, 119, 119, 121, 123, 124, 128, 130, 130, 131, 131, 132, 133, 133, 133, 133, 135, 138, 138, 147, 147, 154, 154, 154, 154, 154, 155], "ζ = 1/2": [38, 39, 46, 47, 48, 49, 51, 52, 54, 55, 56, 57, 73, 73, 74, 80, 82, 86, 89, 89, 90, 93, 95, 100, 101, 102, 110, 111, 122, 125, 127, 128, 130, 133, 135, 137, 138, 139, 140, 143, 145, 148, 150, 154, 155, 160, 161, 165, 168, 169, 175]}, "(0, 0, ζ)": {"ζ = 0": [0, 0, 0, 13, 13, 14, 14, 20, 22, 29, 29, 40, 40, 40, 40, 52, 62, 62, 70, 73, 83, 83, 84, 84, 90, 90, 110, 110, 114, 133, 133, 135, 135, 137, 137, 139, 139, 140, 140, 146, 146, 153, 161, 162, 170, 184, 185, 186, 186, 186, 187], "ζ = 3/4*": [4, 4, 6, 11, 11, 15, 15, 16, 24, 29, 29, 40, 40, 40, 40, 52, 62, 62, 70, 73, 82, 82, 85, 85, 89, 89, 110, 110, 115, 133, 133, 136, 136, 137, 137, 139, 139, 140, 140, 146, 146, 158, 161, 162, 174, 183, 185, 186, 187, 187, 188], "ζ = 3/2": [8, 8, 8, 8, 11, 12, 16, 16, 25, 29, 29, 40, 40, 40, 40, 52, 62, 62, 70, 73, 82, 82, 87, 87, 88, 88, 110, 110, 116, 133, 133, 136, 136, 137, 137, 139, 139, 140, 140, 146, 146, 161, 161, 162, 183, 184, 185, 186, 186, 186, 187]}}, "density_of_states": {"bin_width_cm-1": 10, "percent_of_modes": [0, 0, 1, 4, 11, 6, 4, 5, 5, 5, 5, 7, 9, 14, 8, 5, 6, 3, 1]}, "mean_frequency_cm-1": 105, "mean_frequency_by_element_cm-1": {"Bi": 74, "Mn": 121, "Se": 122}, "debye_temperature_of_the_mean_frequency_K": 202, "widest_gap_cm-1": 0, "zero_point_energy_meV_per_atom": 19.6, "vibrational_free_energy_meV_per_atom": {"50 K": 18, "100 K": 11, "200 K": -18, "298 K": -59, "600 K": -230, "1000 K": -515}, "vibrational_entropy_J_per_K_mol_atoms": {"50 K": 8.1, "100 K": 19.8, "200 K": 35.2, "298 K": 44.8, "600 K": 62.0, "1000 K": 74.7}, "isochoric_heat_capacity_J_per_K_mol_atoms": {"50 K": 12.7, "100 K": 20.3, "200 K": 23.6, "298 K": 24.3, "600 K": 24.8, "1000 K": 24.9}, "isochoric_specific_heat_at_298_K_J_per_g_K": 0.197, "mean_on_site_force_constant_N_per_m": {"Bi": 88, "Mn": 50, "Se": 75}, "rms_displacement_along_one_axis_at_298_K_Å": {"Bi": 0.114, "Mn": 0.118, "Se": 0.107}, "rms_displacement_along_one_axis_at_0_K_Å": {"Bi": 0.037, "Mn": 0.053, "Se": 0.045}, "rms_displacement_by_axis_at_298_K_Å": {"Bi": {"c": 0.135, "perpendicular to c": 0.103}, "Mn": {"c": 0.129, "perpendicular to c": 0.112}, "Se": {"c": 0.119, "perpendicular to c": 0.1}}}, "ground_state": {"method": "r²SCAN+rVV10", "program": "dft", "energy_above_hull_meV_per_atom": 8, "magnetic_order": "ferromagnetic", "kind_of_order_is_decided_in_this_method": false}, "notes_on_the_results": {"notes": ["No Born charges could be had, so the LO–TO splitting is left out near Γ, and the top of each band of modes may be too low. So may the highest frequency, and any gap between the bands may be too wide or not be real.", "The zone's boundary is listed only where a wave doubles the cell. The softest mode there has 62% of its kinetic energy on Bi and 36% on Se, and moves the atoms mostly perpendicular to c.", "The spectrum has no gap wider than 6 cm⁻¹.", "The displacements are rough, since they rest on long waves that slide layers, chains or molecules past one another.", "The forces are those of its calculated ferromagnetic order at 0 K.", "The remaining notes are on the crystal's structure and ground state.", "The magnetic order is undecided, since the lowest states are too close to rank with confidence.", "A further run with spin–orbit coupling ended with markedly other moments than the ground state's, which may or may not be the coupling's doing."]}, "run_times": {"this_property": ["r²SCAN+rVV10 single point, 64 runs (spin-polarised): from 25 s (17 atoms, 200 k-points) to 12 min (34 atoms, 100 k-points) on 16 vCPUs, summing to 5.3 h.", "PBEsol+U single point, 4 runs (17 atoms, spin-polarised): from 9 s (25 k-points, light settings) to 22 s (49 k-points) on 4 vCPUs (AMD EPYC), summing to 60 s.", "PBEsol+U single point (17 atoms, 200 k-points, spin-polarised): 30 s on 16 vCPUs (AMD EPYC).", "PBEsol+U search for the lowest filling of the orbitals, 2 runs (17 atoms, 16 k-points, spin-polarised, light settings): 25 to 47 s each on 4 vCPUs (AMD EPYC).", "PBEsol+U relaxation, 2 runs (17 atoms, spin-polarised): 19 s (49 k-points, 7 steps) and 31 s (100 k-points, 5 steps) on 16 vCPUs (AMD EPYC).", "PBEsol+U single point with band energies, 2 runs (17 atoms, 100 k-points, spin-polarised): 14 s (bands at 10 k-points) and 29 s (bands at 58 k-points) on 16 vCPUs (AMD EPYC).", "PBEsol+U single point with band energies (17 atoms, 100 k-points, bands at 5 k-points, spin-polarised): 30 s on 4 vCPUs (AMD EPYC).", "phonopy, phonon spectrum and thermal properties from given force constants (17 atoms): 2 s on 4 vCPUs (AMD EPYC).", "phonopy, phonon density of states from given force constants (17 atoms): 2 s on 4 vCPUs (AMD EPYC).", "phonopy, phonon dispersion from given force constants (17 atoms): 2 s on 4 vCPUs (AMD EPYC).", "Together these used 85 vCPU-hours."]}}